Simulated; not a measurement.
{"formula": "La2SiO4(CN2)", "space_group": "P-1", "property": "refractive index and optical absorption", "method": {"name": "r²SCAN by independent particles, moved to HSE06's gap, without excitons, local fields, phonons or spin–orbit coupling", "program": "dft", "known_error": "In our tests on 54 crystals with direct gaps over 1.2 eV, it missed the refractive index measured below the gap by 3% on average, while Abbe numbers were about a quarter too high, and absorption near the edge was often only half the measured."}, "notes": ["Local fields, which are strong in a molecule or a molecular ion, would lower the index most along its bonds, and can halve the birefringence, though they hardly changed a carbonate's. r²SCAN misplaces the f levels of La, so the transitions from or to them are unreliable.", "Coordinates of k are in the reciprocal axes of the conventional cell.", "The remaining notes are on the crystal's structure and ground state.", "The gap in r²SCAN is typically 20 to 30% too narrow, by our tests."], "values": {"refractive_index_at_long_wavelengths": 1.9, "electronic_permittivity": 3.63, "refractive_index_at_589_nm": 1.94, "refractive_index_at_589_nm_by_polarisation": {"at 34° from c": 1.83, "at 47° from a": 1.84, "at 41° from b": 2.13}, "birefringence_at_long_wavelengths": 0.272, "birefringence_at_589_nm": 0.299, "abbe_number": 38, "onset_of_direct_absorption_at_1_per_μm_eV": 5.22, "onset_above_band_gap_eV": 0.02, "onset_of_direct_absorption_at_10_per_μm_eV": 5.43, "direct_absorption_at_589_nm_per_μm": 0, "efficiency_of_an_ideal_solar_cell_0.5_μm_thick_by_direct_absorption_percent": 0.0}, "structure": {"cell": {"a": 6.55, "b": 6.817, "c": 6.833, "alpha": 86.99, "beta": 73.47, "gamma": 74.4}, "sites": [["La", "2i", 0.0471, 0.1785, 0.2148], ["La", "2i", 0.4376, 0.2658, 0.6721], ["Si", "2i", 0.4545, 0.7999, 0.8133], ["C", "2i", 0.0618, 0.6799, 0.3047], ["O", "2i", 0.2251, 0.9816, 0.8882], ["O", "2i", 0.3687, 0.1101, 0.3669], ["O", "2i", 0.3856, 0.6348, 0.697], ["O", "2i", 0.4158, 0.2734, 0.0182], ["N", "2i", 0.0228, 0.4325, 0.7601], ["N", "2i", 0.1382, 0.7988, 0.373]], "relaxed_in": "r²SCAN", "starting_structure": "a calculated one from the Open Quantum Materials Database"}, "ground_state": {"method": "r²SCAN", "program": "dft", "energy_above_hull_meV_per_atom": 0, "magnetic_order": "none"}, "notes_on_the_results": {"notes": ["Every transition is moved up by 1.08 eV, which makes the least direct gap 5.20 eV, as in HSE06. That is also its band gap.", "The transition across r²SCAN's least direct gap, at the zone-boundary point k = (0.5, 0.5, 0.5), is weak: its Kane energy 2|p|²/m is 0.15 eV, as a mean over polarisations. The first transition at that point whose mean Kane energy is 1 eV or more lies 0.22 eV higher.", "Some polarisation reaches 1 per μm at 5.20 eV, and at 5.50 eV all of them do, a spread of 0.30 eV. The first polarisation lies at 42° from b and the last at 39° from a, 83° apart.", "Up to 12 eV, the mean ε₂, smoothed, has peaks of 4.0 at 7.6 eV and 4.4 at 9.4 eV.", "The onsets share the error of HSE06's gap. In our tests on crystals other than halides to which it gave 4 to 6 eV, HSE06 missed 14 measured band gaps by 0.4 eV on average, nearly always too narrow, and 28 edges of absorption by as much, either way."]}, "run_times": {"this_property": ["HSE06 single point with band energies (20 atoms, 3×3×3 k-mesh, bands at 8 k-points): 32 s on 16 vCPUs (AMD EPYC).", "r²SCAN single point with independent-particle optics, 2 runs (20 atoms, 72 k-points): 18 s (1 k-point for the optics, 83 empty bands) and 5.6 min (109 empty bands) on 16 vCPUs (AMD EPYC).", "Together these used 1.7 vCPU-hours."]}}